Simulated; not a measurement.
{"formula": "C8H12MnN10O2", "space_group": "Cc", "property": "Bader charges", "method": {"name": "r²SCAN+rVV10, with Bader's analysis of the density", "program": "our DFT code", "known_error": "In our tests on over 100 crystals, our DFT code's and VASP's mean charges of an element differed by 0.01 e in the median, and by about 0.3 e at most, in perchlorates, where our DFT code's match a calculation with all the electrons."}, "notes": ["Sites are numbered by element in the order of the structure's list, and are given only where an element's atoms differ by 0.05 e or more.", "A Bader charge is not an oxidation state: in a salt it's usually smaller, and in an alloy it also counts how the atoms share the space.", "Our own script averages the atoms' charges, and gives any maximum of the density on a bond between two like atoms of a non-metal or metalloid to those atoms.", "The remaining notes are on the crystal's structure and ground state.", "Without a U, the gap in r²SCAN+rVV10 of a compound with moments on an open d shell can be several times too narrow.", "r²SCAN+rVV10 can choose the wrong magnetic order, or give one to a crystal that really has none."], "caution": "The crystal's structure or ground state is in some doubt; see the notes after the results.", "structure": {"cell": {"a": 9.279, "b": 18.164, "c": 8.326, "beta": 114.25}, "sites": [["Mn", "4a", 0.0005, 0.1328, -0.0015], ["C", "4a", 0.0081, 0.0165, 0.6979], ["C", "4a", 0.0159, 0.442, 0.8331], ["C", "4a", 0.1566, 0.445, 0.7819], ["C", "4a", 0.2856, 0.4909, 0.913], ["C", "4a", 0.2929, 0.2326, 0.2844], ["C", "4a", 0.3386, 0.1778, 0.7339], ["C", "4a", 0.3508, 0.2274, 0.5959], ["C", "4a", 0.4854, 0.1809, 0.907], ["O", "4a", 0.2927, 0.4416, 0.3954], ["O", "4a", 0.3971, 0.2919, 0.6287], ["N", "4a", 0.0619, 0.0521, 0.2105], ["N", "4a", 0.0894, 0.0549, 0.8453], ["N", "4a", 0.1823, 0.0551, 0.3712], ["N", "4a", 0.1993, 0.0074, 0.951], ["N", "4a", 0.2079, 0.2069, 0.1216], ["N", "4a", 0.2255, 0.2573, 0.0126], ["N", "4a", 0.304, 0.1967, 0.4339], ["N", "4a", 0.3169, 0.3093, 0.1052], ["N", "4a", 0.3625, 0.2959, 0.2783], ["N", "4a", 0.3881, 0.4532, 0.0541], ["H", "4a", 0.0112, 0.2624, 0.4527], ["H", "4a", 0.0882, 0.3426, 0.3934], ["H", "4a", 0.0489, 0.4152, 0.9609], ["H", "4a", 0.1212, 0.4707, 0.6529], ["H", "4a", 0.2001, 0.3895, 0.7762], ["H", "4a", 0.2368, 0.1974, 0.7566], ["H", "4a", 0.2639, 0.1424, 0.4184], ["H", "4a", 0.3127, 0.1215, 0.6842], ["H", "4a", 0.3659, 0.3974, 0.0622], ["H", "4a", 0.4186, 0.0884, 0.2344], ["H", "4a", 0.4644, 0.1495, 1.0069], ["H", "4a", 0.4721, 0.0028, 0.3394]], "relaxed_in": "r²SCAN+rVV10", "starting_structure": "a measured one from the Crystallography Open Database"}, "values": {"mean_charges_e": {"Mn": 1.56, "C": 0.76, "O": -1.27, "N": -0.66, "H": 0.12}, "charges_of_unlike_sites_e": {"C1": 1.57, "C2": -0.01, "C3": 0.02, "C4": 1.48, "C5": 1.58, "C6": 0.01, "C7": 1.48, "C8": -0.01, "N1": -0.82, "N2": -0.8, "N3": -0.17, "N4": -0.1, "N5": -0.81, "N6": -0.1, "N7": -1.39, "N8": -0.17, "N9": -0.82, "N10": -1.39, "H1": 0.03, "H2": 0.03, "H3": 0.02, "H4": 0.05, "H5": 0.05, "H6": 0.08, "H7": 0.53, "H8": 0.03, "H9": 0.53, "H10": 0.04, "H11": 0.02, "H12": 0.02}, "mean_basin_volumes_Å3": {"Mn": 10.5, "C": 7.4, "O": 16.9, "N": 13.4, "H": 6.2}}, "ground_state": {"method": "r²SCAN+rVV10", "program": "our DFT code", "energy_above_hull_meV_per_atom": 203, "magnetic_order": "antiferromagnetic"}, "notes_on_the_results": {"notes": ["The basins leave out 3% of the cell, where the density is under 0.001 electrons per bohr³.", "The remaining notes are on the crystal's structure and ground state.", "Its volume ends 7% smaller than in the measured structure from which it began."]}, "run_times": {"this_property": ["Our DFT code, r²SCAN+rVV10 single point with Bader charges (66 atoms, 64 k-points, spin-polarised): 4.2 min on 16 vCPUs (AMD EPYC)."]}}